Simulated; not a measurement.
{"formula": "Rb2Cr2NpS6", "space_group": "C2/m", "property": "electric field gradients and quadrupole couplings", "method": {"name": "r²SCAN", "program": "dft", "known_error": "In our tests on 74 crystals, none a known magnet or with a U, 83 quadrupole couplings lay typically 10% from the measured ones, but small ones can be far off, and in four salts with nearly degenerate d orbitals Fe's Mössbauer splittings were mostly 1.6 to 3 times too large."}, "notes": ["The gradients are for atoms at rest. Vzz is the tensor's principal value of largest size. A coupling is the size of eQVzz/h, for the isotope's tabulated quadrupole moment Q (Stone, IAEA, INDC(NDS)-0833, 2021). A site's number counts its element's sites in the structure's order.", "Spin–orbit coupling is left out, which can move the gradients at and beside Np. In our tests it moved some heavy elements' by next to nothing, and Bi's in Bi₂Se₃ by over half.", "The gradients are those of the magnetic state, whose order, uneven filling of the orbitals or slight distortion can give a site a gradient or an asymmetry that the structure's symmetry forbids. Where it makes a site's atoms differ, the largest is given. An NQR line leaves out the hyperfine field of that order, which would split it.", "The remaining notes are on the crystal's structure and ground state.", "A partly filled 5f shell has several states in r²SCAN, and a calculation can end in one that is up to 0.1 eV per atom above the lowest, with another gap and another ranking of the magnetic orders.", "The ground state's moments on neptunium are the spins alone, without the orbital moments that spin–orbit coupling brings. The real moments on neptunium, and their order, may be quite different, or they may vanish.", "r²SCAN puts the filled 5f levels of neptunium too high and the empty ones too low, so the real gap may be much wider than r²SCAN's.", "r²SCAN can choose the wrong magnetic order, or give one to a crystal that really has none."], "values": {"sites": {"Rb": {"Vzz_1e21_V_per_m2": -8.22, "asymmetry": 0.12, "Vzz_axis": "at 37° to its shortest bond (to S)", "isotope": "87Rb", "quadrupole_coupling_size_MHz": 26.5, "highest_NQR_line_MHz": 13.3}, "Cr": {"Vzz_1e21_V_per_m2": -0.6, "asymmetry": 0.13, "isotope": "53Cr", "quadrupole_coupling_size_MHz": 2.19, "highest_NQR_line_MHz": 1.1}, "Np": {"Vzz_1e21_V_per_m2": null}, "S1": {"Vzz_1e21_V_per_m2": -5.09, "asymmetry": 0.46, "isotope": "33S", "quadrupole_coupling_size_MHz": 8.55, "highest_NQR_line_MHz": 4.42}, "S2": {"Vzz_1e21_V_per_m2": -5.18, "asymmetry": 0.44, "isotope": "33S", "quadrupole_coupling_size_MHz": 8.7, "highest_NQR_line_MHz": 4.49}}}, "structure": {"cell": {"a": 6.343, "b": 11.131, "c": 8.068, "beta": 104.5}, "sites": [["Rb", "4g", 0, 0.1624, 0], ["Cr", "4h", 0, 0.3334, 0.5], ["Np", "2c", 0, 0, 0.5], ["S", "4i", 0.307, 0, 0.3231], ["S", "8j", 0.235, 0.1806, 0.6743]], "relaxed_in": "r²SCAN", "starting_structure": "a calculated one from the Alexandria database"}, "ground_state": {"method": "r²SCAN", "program": "dft", "energy_above_hull_meV_per_atom": 0, "magnetic_order": "antiferromagnetic"}, "notes_on_the_results": {"notes": ["In 10²¹ V/m², Vzz comes out as +22.4 (asymmetry 0.07) at Np. That isn't given as a value, since the f shell may be partly filled, and this calculation can't be relied on for which of its orbitals are filled."]}, "run_times": {"this_property": ["r²SCAN single point with electric field gradients (22 atoms, 80 k-points, spin-polarised): 42 s on 16 vCPUs (AMD EPYC)."]}}